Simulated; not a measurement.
{"series": "C2H2* → CHC* + H* on θ-CuAl₂(001)", "what_changes": "the layer that covers the face", "about": "These values are gathered from the members' own records, and the series may have further members that aren't given here. A pair of members is compared in the methods that have both. The methods disagree on it if two put it in opposite orders, each by more than any stated margin, and it's otherwise too close to tell if one is within that margin. Signs are counted likewise. A percentage is null where the mean size is within the margin. Agreement between methods doesn't show that they're right.", "quantities": [{"quantity": "the top above the free molecule, in eV", "methods_and_checks": ["Plane-wave PAW DFT. rev-vdW-DF2 made the structures and vibrations, from starts that learned potentials proposed, and r²SCAN+rVV10, optB88-vdW and RPBE are single points on those structures. optB88-vdW is close kin to rev-vdW-DF2, so their agreement shows little. RPBE has no dispersion, so it binds large fragments too weakly, to the slab and to each other. A star marks what is adsorbed. Energies are electronic, with no zero-point energy unless they say so. PET-MAD ran with D3 dispersion. A covered cell keeps its whole layer, and no barrier to getting through that is counted. Against 15 barriers of small molecules on Ru, Rh, Ir and NiAl, derived from measurements (three are those of functionals that match molecular beams, one of them RPBE), the mean absolute error was 0.41 eV (46% of the mean size) in rev-vdW-DF2, 0.50 (55%) in r²SCAN+rVV10, 0.35 (39%) in optB88-vdW and 0.16 (18%) in RPBE. On average rev-vdW-DF2 put the 7 from the gas 0.56 eV (77%) too low, the 5 splittings on the surface 0.29 eV (31%) too low and the 3 recombinations 0.28 eV (22%) too high. In rev-vdW-DF2, 29 differences between them of over 0.2 eV (0.87 on average) were 58% off, and 86% had the right sign. So rev-vdW-DF2 missed our pass mark (0.2 eV and 25%, with differences under 50% off and 85% right in sign). RPBE met it. Trends between faces are barely tested. No measured case had a halogen, a precursor or a large ligand, or was on Mo or a silicide. That check is of clean faces. Among spectators only two values were checked, water's binding among O on Ru and CO's barrier to burning among O on Rh (with 0.44 of a layer, against the measured 0.5), and the mean absolute error was 0.18 eV (20% of the mean size) in rev-vdW-DF2, 0.33 (37%) in r²SCAN+rVV10, 0.18 (21%) in optB88-vdW and 0.27 (30%) in RPBE. These are too few for a pass."], "members": [{"member": "none", "rev-vdW-DF2": -0.65, "r²SCAN+rVV10": -0.74, "optB88-vdW": -0.7, "RPBE": -0.12}, {"member": "O*, 20 in the cell, or 13.7 a nm²", "note": "Its own record lists doubts. ", "r²SCAN+rVV10": 0.27, "optB88-vdW": 0.64, "RPBE": 1.92}]}]}